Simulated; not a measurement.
{"step": "Mo(C6H6)2* + O* → Mo(C6H6)* + cyclo[CH(O)CHCHCHCHCH]*", "abbreviations": {"C6H6": "benzene, C6H6"}, "face": "Mo(111)", "about": "Part of a network of reactions for the thermal atomic layer deposition of Mo on itself. The slab was cut from the crystal at rev-vdW-DF2's lattice (a = 3.149 Å), and is 9.7 Å thick, with its lowest 50% of atoms held. In rev-vdW-DF2 its surface energy is 8% above that of the lowest face that was tried, (110). In rev-vdW-DF2's tests of this slab with Cl, CO and an adatom, a finer k-mesh than the energies' moved an energy of adsorption by up to 0.03 eV (1.5%), a wider cell (where the site was the same) by 0.010 eV (0.6%), and more held layers by 0.06 eV (3.7%), where the percentages are of those energies' mean size.", "method": "Plane-wave PAW DFT in our DFT code. rev-vdW-DF2 made the structures and vibrations, from starts that learned potentials proposed, and r²SCAN+rVV10, optB88-vdW and RPBE are single points on those structures. optB88-vdW is close kin to rev-vdW-DF2, so their agreement shows little, and RPBE has no dispersion, so it binds large fragments too weakly. A star marks what is adsorbed. Each fragment is alone in its cell on a clean face, where a film that grows is crowded and rough. Energies are electronic, with no zero-point energy unless they say so. The slab is Mo108, with its lowest 54 atoms held, in a cell of 1.55 nm² by 30 Å, with a dipole correction. Its k-mesh is 2×2 shifted for structures and 2×2 shifted for energies, which are extrapolated from a Gaussian smearing of 0.2 eV. Each energy had a search for lower electronic states. rev-vdW-DF2's also tested for a magnet, and the other methods have spin only where it found one. Wavenumbers are with the slab held still, so by the reduced mass the stretch of a bond to one of its atoms is too low, by up to about half where that atom is much the lighter. Reactants and products are each at their lowest found, and apart, from runs that aren't among those timed here. For a metal complex that any cycle doses, a whole silane, H2, O2, O3 and N2O, that is only among the forms in which it lands from the gas. Atoms count as bonded within 1.22 times the sum of their covalent radii plus 0.1 Å, and hollows of different stacking aren't told apart.", "search": "The learned potential PET-MAD began 64 scans, and refined the lowest. Another learned potential climbed from 32 copies of the lowest tops. DFT tried 4 of the lowest paths, and a lower one may exist. Moves between sites and conformers are taken to be faster than the step. One calculator jumped between all these structures, which is the likely cause of any warning on its trajectory's energy.", "known_errors": ["Against 15 barriers of small molecules on Ru, Rh, Ir and NiAl, derived from measurements (three are those of functionals that match molecular beams, one of them RPBE), the mean absolute error was 0.41 eV (46% of the mean size) in rev-vdW-DF2, 0.50 (55%) in r²SCAN+rVV10, 0.35 (39%) in optB88-vdW and 0.16 (18%) in RPBE. On average rev-vdW-DF2 put the 7 from the gas 0.56 eV (77%) too low, the 5 splittings on the surface 0.29 eV (31%) too low and the 3 recombinations 0.28 eV (22%) too high. In rev-vdW-DF2, 29 differences between them of over 0.2 eV (0.87 on average) were 58% off, and 86% had the right sign. So rev-vdW-DF2 missed our pass mark (0.2 eV and 25%, with differences under 50% off and 85% right in sign). RPBE met it. Trends between faces are barely tested. No measured case had a halogen, a precursor or a large ligand, or was on Mo or a silicide.", "In all 26 whole reactions that were checked against tabulated enthalpies (of metal halides, carbonyls and RuO₄), all four methods put the way from the gaseous precursor to the film too far uphill, by a mean 1.6 to 1.9 eV a molecule (47% to 57% of the mean size). Their spread doesn't show this error, and how it's shared among the steps is unknown.", "A random 162 steps were searched again on PET-MAD alone, about three times as hard and from another seed. In rev-vdW-DF2 its top was over 0.1 eV lower (about 14% of a typical barrier) in 24, and that much higher in 11. Only 10 of the lower ones were converged saddles that lead to the products, and those were at most 0.5 eV lower.", "As a test of the program alone, VASP made r²SCAN+rVV10 single points on the same structures for 1099 steps of smaller fragments without spin. Its barriers differed from our DFT code's by a mean 0.004 eV (0.6% of their mean size), and by at most 0.03."], "outcome": "On the lowest proposed path DFT couldn't converge this step's saddle, so the barrier is only an estimate, which may be too high or too low. The top is no stationary point: DFT relaxed it with its reacting coordinates held where PET-MAD's path was highest, and with springs on any other bond within the adsorbate that was about to part. ", "reaction_energy_eV": {"rev-vdW-DF2": -3.04, "r²SCAN+rVV10": -3.33, "optB88-vdW": -2.92, "RPBE": -2.57, "range": "0.76 eV, 26% of their mean size (0.41 eV without RPBE)", "signs": "agree"}, "in_rev-vdW-DF2": {"apart": {"Mo(C6H6)2*": "C to 2 Mo (×2); H to 1 Mo; C to 1 Mo (×2)", "O*": "O to 4 Mo", "Mo(C6H6)*": "Mo to 7 Mo", "cyclo[CH(O)CHCHCHCHCH]*": "O to 2 Mo; C to 2 Mo (×3); C to 1 Mo (×2)"}, "at_the_top": {"bonds_to_the_slab_Å": {"C14–Mo(s)": [2.46], "C16–Mo(s)": [2.25], "C18–Mo(s)": [2.48], "C22–Mo(s)": [2.4, 2.4], "C24–Mo(s)": [2.22, 2.49], "O26–Mo(s)": [2.04, 2.11, 2.19, 2.21]}, "own_bonds_Å": {"Mo1–C2": 2.2, "Mo1–C4": 2.21, "C2–C4": 1.43, "Mo1–C6": 2.2, "C4–C6": 1.44, "Mo1–C8": 2.22, "C6–C8": 1.43, "Mo1–C10": 2.18, "C8–C10": 1.43, "Mo1–C12": 2.18, "C2–C12": 1.44, "C10–C12": 1.44, "C14–C16": 1.41, "Mo1–C18": 2.65, "C16–C18": 1.44, "Mo1–C20": 2.1, "C18–C20": 1.45, "Mo1–C22": 2.47, "C20–C22": 1.48, "C14–C24": 1.48, "C22–C24": 1.5}, "bader_charge_e": -1.9, "bader_charges_e": {"Mo1": 1.14, "C2": -0.14, "C4": -0.15, "C6": -0.15, "C8": -0.14, "C10": -0.14, "C12": -0.14, "C14": -0.14, "C16": -0.17, "C18": -0.2, "C20": -0.27, "C22": -0.38, "C24": -0.29, "O26": -1.12}, "work_function_eV": {"clean": 4.27, "with_it": 3.75}, "d_band_centre_of_the_bonded_atoms_when_clean_eV": -0.15, "largest_move_of_a_slab_atom_Å": 0.25, "wavenumbers_cm-1": "19 32 35 66 75 94 112 143 176 254 268 313 365 366 383 392 403 435 438 452 463 475 529 550 563 566 614 619 660 700 725 755 768 778 790 803 816 824 827 849 876 911 934 949 971 974 976 991 1031 1080 1090 1103 1107 1108 1219 1241 1289 1297 1329 1385 1387 1391 1393 1421 1440 1446 2673 2728 2801 3056 3068 3082 3092 3092 3096 3103 3110 3115", "structure_Å": "Mo1 0.00 0.00 4.01; C2 -2.00 0.19 4.89; H3 -2.93 0.35 4.34; C4 -1.22 1.32 5.29; H5 -1.55 2.33 5.05; C6 0.06 1.12 5.91; H7 0.69 1.98 6.13; C8 0.54 -0.21 6.15; H9 1.54 -0.35 6.57; C10 -0.23 -1.33 5.72; H11 0.18 -2.34 5.81; C12 -1.51 -1.14 5.09; H13 -2.07 -1.99 4.72; C14 -0.23 -2.80 1.80; H15 -0.65 -3.81 1.84; C16 1.04 -2.56 2.37; H17 1.60 -3.39 2.81; C18 1.61 -1.24 2.30; H19 2.65 -1.07 2.58; C20 0.74 -0.11 2.05; H21 1.22 0.88 1.83; C22 -0.67 -0.31 1.65; H23 -1.41 0.46 2.01; C24 -1.20 -1.71 1.53; H25 -2.19 -1.85 2.04; O26 3.68 -2.56 0.52; Mo(s) 1.60 -2.52 0.19; Mo(s) -0.80 -1.16 -0.58; Mo(s) -0.76 1.46 0.03; Mo(s) -3.06 -2.46 0.06; Mo(s) 3.62 -3.71 -1.35; Mo(s) 3.69 -0.94 -0.71; Mo(s) 5.84 -2.49 0.01"}}, "notes": ["Mo(C6H6)2* is taken as it lands from the gas, with no full bond from its Mo to the slab. A form with one may be much lower, and may be the one in which it lands on another face.", "Whatever has over nine atoms other than H is in a wider cell than the rest. Each energy is taken against its own cell's clean slab."], "run_times": ["a search for a fragment's poses with the learned potential PET-MAD (133 atoms): 1,644 s on 16 vCPUs (Intel Xeon).", "a search for a step's saddles with the learned potential PET-MAD (134 atoms): 5,887 s on 16 vCPUs (AMD EPYC).", "rev-vdW-DF2 search for a saddle and its ends in our DFT code, with the learned potential PET-MAD choosing the steps (134 atoms): 12,340 s on 16 vCPUs (Intel Xeon).", "rev-vdW-DF2 relaxation of a slab in our DFT code (108 atoms): 110 s on 16 vCPUs (AMD EPYC).", "rev-vdW-DF2 single point on a slab in our DFT code, with a search for lower electronic states, 3 runs (108 to 134 atoms): 114 to 2,969 s each on 16 vCPUs (AMD EPYC, Intel Xeon).", "r²SCAN+rVV10 single point on a slab in our DFT code, with a search for lower electronic states, 2 runs (108 to 134 atoms): 337 to 550 s each on 16 vCPUs (AMD EPYC, Intel Xeon).", "optB88-vdW single point on a slab in our DFT code, with a search for lower electronic states, 2 runs (108 to 134 atoms): 138 to 166 s each on 16 vCPUs (AMD EPYC, Intel Xeon).", "RPBE single point on a slab in our DFT code, with a search for lower electronic states, 2 runs (108 to 134 atoms): 74 to 93 s each on 16 vCPUs (AMD EPYC).", "searches for saddles and their ends with a learned potential, and not DFT (134 atoms): 42 s on one shared H100.", "rev-vdW-DF2 force constants of an adsorbate by finite differences in our DFT code, 5 runs (134 atoms): 1,551 to 6,875 s each on 16 vCPUs (AMD EPYC, Intel Xeon)."]}